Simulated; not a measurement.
{"formula": "Al2SiTe", "space_group": "I-42d", "property": "piezoelectric response", "method": {"name": "r²SCAN+rVV10, from the Berry phases and stresses of strained cells, the Born charges and the vibrations at Γ, at 0 K, with the response to a field in r²SCAN", "program": "dft", "known_error": "In our tests of r²SCAN on three crystals like wurtzite, d₃₃ was 2 to 20% from the measured one, and a soft crystal's coefficients, or those whose electrons' and atoms' parts largely cancel, can be much further off."}, "notes": ["The coefficients are the independent ones of one domain, in Voigt's notation, with x along a and y in the plane of a and b. e is for a held strain, and d for a free crystal.", "The values leave out spin–orbit coupling.", "The remaining notes are on the crystal's structure and ground state.", "The gap in r²SCAN+rVV10 is typically 20 to 30% too narrow, by our tests.", "With spin–orbit coupling a gap in r²SCAN+rVV10 is usually too narrow, so it needn't be nearer the real one than the gap without."], "caution": "Some of these results are doubtful; see the notes after them.", "structure": {"cell": {"a": 5.941, "c": 11.883}, "sites": [["Al", "8d", 0.2047, 0.25, 0.125], ["Si", "4a", 0, 0, 0], ["Te", "4b", 0, 0, 0.5]], "relaxed_in": "r²SCAN+rVV10", "starting_structure": "a calculated one from the Alexandria database"}, "values": {"largest_longitudinal_e_C_per_m2": 0.19, "largest_longitudinal_d_pC_per_N": 2.3, "largest_shear_d_pC_per_N": 4.1, "size_of_hydrostatic_d_pC_per_N": 0.0, "largest_longitudinal_g_mV_m_per_N": 21.7, "largest_thickness_coupling_k2_percent": 0.3, "largest_shear_thickness_coupling_k2_percent": 0.6, "largest_clamped_film_e31f_C_per_m2": 0.17, "largest_harvesting_figure_GPa": 0.3, "e_C_per_m2": {"e14": 0.16, "e36": 0.17}, "d_pC_per_N": {"d14": 3.9, "d36": 4.1}, "elastic_constants_GPa": {"C11": 89.2, "C12": 45.0, "C13": 44.4, "C33": 93.3, "C44": 41.4, "C66": 41.9}}, "ground_state": {"method": "r²SCAN+rVV10", "program": "dft", "energy_above_hull_meV_per_atom": 41, "magnetic_order": "none"}, "notes_on_the_results": {"notes": ["The longitudinal e is largest in size along (x, y, z) = (0.58, 0.58, 0.58), at +0.19 C/m². Of that, +0.76 comes from the electrons with the atoms held, and −0.57 from the atoms' shifts.", "A plate's most nearly longitudinal thickness vibration has a coupling k² of up to 0.3%, with the plate's normal along (x, y, z) = (0.58, 0.58, 0.58). Along it, the static permittivity with the cell held is 11.9, and the stiffness against stretching is 115 GPa. A shear thickness vibration's k² is up to 0.6%, with the normal along (x, y, z) = (0.70, 0.00, 0.71). Its motion is along (x, y, z) = (0.00, 1.00, 0.00), with an e of 0.17 C/m² in size and a stiffness at zero field of 41.6 GPa. The static permittivity along that normal is 11.8.", "In a film that its substrate holds in the plane, the transverse coefficient e₃₁,f, which is the charge on its faces for a stretch in the plane, is up to 0.17 C/m² in size, with the film's normal along c. With that normal, e₃₁,f is −0.17 C/m² for a stretch along (x, y, z) = (0.71, −0.71, 0.00), against +0.17 for one across that. Of the −0.17, −0.66 comes from the electrons with the atoms held, and +0.49 from the atoms' shifts, to which the vibration at 473 cm⁻¹ (50% Al and 50% Si, by kinetic energy) gives +0.26. The harvesting figure e₃₁,f²/ε is up to 0.3 GPa, with the normal along c, where the film's relative permittivity is 11.6.", "In size, the largest longitudinal d is 2.3 pC/N, along (x, y, z) = (0.58, 0.58, 0.58). The largest voltage coefficient g of a plate with electrodes on its faces, which is d over the free crystal's permittivity, both along its normal, is 21.7 mV m/N, along (x, y, z) = (0.57, 0.57, 0.58). The largest shear coefficient of any cut is 4.1 pC/N in size, with the field along c, and the shear in the plane normal to the field. The crystal isn't polar, so an equal pressure on all sides gives no polarisation.", "The electrons' and the atoms' parts largely cancel, so e and the figures that follow from it are rough."]}, "run_times": {"this_property": ["r²SCAN+rVV10 finite-difference Γ-point phonons with their ground state (8 atoms, 147 k-points): 76 s on 4 vCPUs (Intel Xeon 6975P-C).", "r²SCAN DFPT permittivity and Born charges with their ground state (8 atoms, 147 k-points, 8×8×8 k-mesh for the density and further k-points of its own for the field's response): 3.1 min on 4 vCPUs (AMD EPYC 7R32).", "r²SCAN+rVV10 single point with Berry-phase polarisation, 5 runs (8 atoms, 6×6×6 k-mesh): 33 to 47 s each on 4 vCPUs (AMD EPYC), summing to 3.3 min.", "Together these used 31 vCPU-minutes."]}}